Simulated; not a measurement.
{"formula": "Ag2InAlSe4", "space_group": "I-4", "property": "point defect", "of": {"defect": "In on Ag's site", "site": ["Ag", "2a", 0, 0, 0]}, "method": {"name": "HSE06 supercell at one k-point, with the atoms held where r²SCAN+rVV10 left them after a search in PBEsol, and corrected for its size", "program": "VASP 6.6.1, with our DFT code for the band gap and the permittivities, and pydefect 0.10.1 for the correction", "known_error": "This sort of defect wasn't checked systematically, but donors' levels deeper than 0.1 eV were 0.3 eV from measured ones on average, and anion vacancies' 0.5 eV."}, "notes": ["Charges from +2 to 0 were calculated, in a supercell of 48 atoms whose images lie 11.1 Å apart. There, at one mean-value k-point, away from Γ, VASP relaxed eleven defect structures with PBEsol, and then, with r²SCAN+rVV10, the best at each charge that the defect held. A relaxation stops, often at its first step in the second functional, once it is predicted to gain under 4 meV more in the first or 8 meV in the second, and that gain is counted. One that runs out of steps may have up to 50 meV left. The size correction (after Kumagai and Oba) uses a static permittivity of 9.6 to 9.7 by axis. Of two sites it is on the one that is lowest at a charge of +2, by 0.10 eV in PBEsol. Its other charges were started only there, and on another site its levels may differ.", "The remaining notes are on the crystal's structure and ground state.", "r²SCAN+rVV10 puts Cu's and Ag's filled d levels too high, so such a compound's gap is typically 0.6 to 1.1 eV too narrow, and can close."], "caution": "Some of these results are doubtful; see the notes after them.", "values": {"host_band_gap_eV": 1.61, "stable_charges": null, "transition_levels": [{"charges": "+2/+1", "above_valence_band_eV": null, "below_conduction_band_eV": null}, {"charges": "+1/0", "above_valence_band_eV": null, "below_conduction_band_eV": null}]}, "structure": {"cell": {"a": 6.051, "c": 11.316}, "sites": [["Ag", "2a", 0, 0, 0], ["Ag", "2c", 0, 0.5, 0.25], ["In", "2b", 0, 0, 0.5], ["Al", "2d", 0, 0.5, 0.75], ["Se", "8g", 0.2292, 0.2652, 0.632]], "relaxed_in": "r²SCAN+rVV10", "starting_structure": "a calculated one from the Materials Project"}, "ground_state": {"method": "r²SCAN+rVV10", "program": "our DFT code", "energy_above_hull_meV_per_atom": 1, "magnetic_order": "none"}, "notes_on_the_results": {"notes": ["VASP then ran HSE06 on four of the defect's structures and on the perfect cell, with the atoms held. Those are the states that were stable in r²SCAN or might become so, and the hybrid hasn't tested any other charge. The valence-band top is the perfect cell's highest level, moved by r²SCAN's step from its k-point to the true top, and the gap of 1.6 eV is HSE06's by our DFT code.", "As the Fermi level rises through the gap, the defect's charge seems to go from +2 to +1, then 0. (+2/+1) isn't settled: at a charge of +1, the study in r²SCAN, with self-interaction taken out, traps its electron, and the hybrid binds it less than that study does, and by under 0.6 eV if at all, on a structure from that study. Whatever that state's energy, the charges +2 and 0 cross 1.42 eV above the valence-band top and 0.18 eV below the conduction-band bottom. (+1/0) isn't settled: at a charge of +1, the study in r²SCAN, with self-interaction taken out, traps its electron, and the hybrid binds it less than that study does, and by under 0.6 eV if at all, on a structure from that study. The charge of 0 may not be stable at all, since the state at a charge of +1 may lie lower. No negative state was found to be stable in the gap.", "Counting from the valence-band top, the study from r²SCAN+rVV10's energies, in the same gap, has (+2/+1) at 1.11 eV; (+1/0) unsettled at 1.48 eV. That study's energy at a charge of +1 isn't plain r²SCAN's, whose self-interaction tends to spread a carrier. The trapped electron's energy is taken from its orbital, as calculated in the same structure without that carrier. Not all of that study's levels are settled.", "At a charge of +2, it has 4 Se at 2.60 Å, where Ag had 4 Se at 2.63 Å. At a charge of 0, it has 3 Se at 2.76 to 2.84 Å, 1 Ag at 2.91 Å, 1 In at 3.14 Å and 1 Al at 3.29 Å, where Ag had 4 Se at 2.63 Å (of which 1 Se is now 3.75 Å away), and lies 1.5 Å off the site.", "With self-interaction taken out, the study in r²SCAN traps an electron 0.50 eV from the conduction-band bottom, at a charge of +1. Methods can differ by half an eV or more on such a carrier, even on one structure.", "No run was made at a negative charge, since the search stops where PBEsol shows no level of the defect's own for more electrons, so such a state isn't ruled out.", "These further numbers aren't settled. A state at a charge of +1 isn't counted, since a carrier is bound less than in r²SCAN with its self-interaction taken out. If it is counted, then by HSE06's own states, at +2, +1 and 0, (+2/+1) lies 0.27 eV below the conduction-band bottom, and (+1/0) lies 0.09 eV below the conduction-band bottom.", "Places off the site weren't searched at a charge of +2, and so small an ion may lie lower at one. Only the nearest neighbours are listed, so longer bonds may be left out."]}, "run_times": {"this_property": ["Our DFT code, r²SCAN single point, 2 runs (8 atoms): 12 s (200 k-points) and 14 s (4×4×4 k-mesh) on 4 vCPUs.", "Our DFT code, r²SCAN single point with band energies, 3 runs (8 atoms): from 7 s (5×5×5 k-mesh, bands at 4 k-points) to 13 s (4×4×4 k-mesh, bands at 3 k-points) on 4 vCPUs, summing to 31 s.", "Our DFT code, HSE06 single point with band energies (8 atoms, 75 k-points, bands at 2 k-points): 43 s on 16 vCPUs (AMD EPYC).", "Our DFT code, r²SCAN DFPT Γ-point phonons, permittivity and Born charges with their ground state (8 atoms, 5×5×5 k-mesh, 8×8×8 k-mesh for the density and further k-points of its own for the field's response): 3.4 min on 4 vCPUs (AMD EPYC).", "pydefect, finite-size charge corrections, 15 runs: 2 to 3 s each on 4 vCPUs, summing to 34 s.", "Its runs, timed or not, include those on the perfect crystal, and the semilocal search for the defect's structures."]}}